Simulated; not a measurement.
{"formula": "AgInSe2", "space_group": "R-3m", "property": "barrier to an atom's migration", "of": {"atom": "Ag", "mechanism": "interstitial", "path": "the easiest that leads in all three directions"}, "method": {"name": "r²SCAN in a supercell, on paths from nudged elastic bands in the learned potential PET-MAD", "program": "The DFT code, with UPET 0.3.1 and ASE 3.30 for the paths"}, "notes": ["The barrier is the least energy, above the lowest form of one isolated interstitial, at which the hops that were found join into one network in three directions. The energy to make the interstitial, its binding to other defects, and zero-point motion are left out.", "The potential's own figures and the hops' lengths come from structures that the learned potential PET-MAD relaxed and DFT didn't. The potential was trained on r²SCAN.", "The search follows a limited number of forms and hops, and can miss a lower path.", "Fixed settings of the search for hops, unless a run says otherwise: BFGS relaxes the defect's forms to 0.015 eV/Å or for 150 steps, whichever comes first. Each hop is first relaxed halfway along, in up to 5 of the roomiest ways past the atoms in between. Only hops that may bear on a barrier, and a few more, get a band, by one of those ways. Another way gets one only if its middle lies below that band's top, so a lower way can be missed. A band starts with 5 to 9 images between its ends, and has springs of 1 eV/Å² and the improved tangent. FIRE moves it to 0.3 eV/Å or for 25 steps, and then, with its top image climbing and looser limits for the others, to 0.04 eV/Å or for 80 steps. A band that passes a resting place is split there. A top image that hasn't settled is then moved on its own, by BFGS. A hop is given up if its ends relax to other places, if over 0.12 eV/Å is left on its top image, or if an atom jumps over 2.2 Å between images. In a larger cell BFGS relaxes each form and saddle to 0.01 eV/Å or for 110 steps, with a saddle kept from moving along its unstable mode, or along its band if none is found. It counts as lost there if its fastest atom's distance to one of its 4 nearest neighbours changes by over 0.3 Å. Any band still running 120 minutes into the search is stopped, and so is any relaxation at 180 minutes.", "Fixed settings of the denser bands in PET-MAD: up to 12 hops that still have no saddle, and may decide the easiest path or the barrier that was asked for, get such bands from two starts, and keep the lower. Those have 7 to 35 images between their ends, whatever number the run has set, and springs of 5 eV/Å². FIRE moves them whole for up to 250 steps, and only then do their top images climb, by BFGS. They are given up 220 minutes into the search, and in this potential the search's other two limits on time are 180 minutes longer than usual.", "Fixed settings of DFT's correction of a hop: it takes up to 10 quasi-Newton steps, which start from the potential's force constants and move no atom over 0.2 Å. They end once the next is predicted to change the energy by under 0.02 eV, or 0.06 after the last that is allowed, and that change is added. A saddle whose first forces reach 0.15 eV/Å (rms) is also tested by a step off it, if any step is left.", "The remaining notes are on the crystal's structure and ground state.", "A real form can lie above another if it is made at high pressure or temperature. DFT can also misrank two forms, as r²SCAN puts rutile above anatase, and hcp Co above bcc.", "r²SCAN puts Cu's and Ag's filled d levels too high, so such a compound's gap is typically 0.6 to 1.1 eV too narrow, and can close."], "caution": "Some of these results are doubtful; see the notes after them.", "structure": {"cell": {"a": 3.964, "c": 19.891}, "sites": [["Ag", "3a", 0, 0, 0], ["In", "3b", 0, 0, 0.5], ["Se", "6c", 0, 0, 0.2464]], "relaxed_in": "r²SCAN", "starting_structure": "a calculated one from the Materials Project"}, "values": {"barrier_in_all_three_directions_eV": 1.38, "hops_calculated_in_DFT": [{"between": "form B and form C", "atoms_move_by_Å": [2.46, 1.43], "saddle_above_the_lowest_form_eV": 0.85}, {"between": "form C and form C", "length_Å": 2.49, "saddle_above_the_lowest_form_eV": 1.38}], "energy_above_the_lowest_form_eV": {"form A": 0.0, "form B": 0.09, "form C": 0.77}, "neighbours_of_the_moving_atom": {"at_the_limiting_saddle": "2 Se at 2.44 Å and 2 In at 2.62 Å", "nearest_other_atom_there": "Se at 3.29 Å", "nearest_Se_there_had_they_not_moved": "1.96 Å"}, "by_the_learned_potential_alone": {"barrier_in_all_three_directions_without_size_correction_eV": 1.21, "energies_along_the_limiting_hop_without_size_correction_eV": [0.71, 0.8, 1.05, 1.21, 1.02, 0.81, 0.72], "limiting_hop_bows_by_Å": 0.0}}, "ground_state": {"method": "r²SCAN", "program": "dft", "energy_above_hull_meV_per_atom": 66, "magnetic_order": "none"}, "notes_on_the_results": {"notes": ["The supercell has 64 atoms and repeats every 11.3 Å, with the crystal's lattice held. The interstitial is neutral, since the crystal comes out as a metal. If the real one has a gap, its interstitial may be charged, and have another barrier.", "As the potential relaxes it in this supercell, without DFT, the interstitial can rest in several forms. Form A is at (0.33, 0.67, 0.05), with 4 Se at 2.63 to 2.67 Å, 1 In at 2.75 Å and 3 Ag at 2.82 Å. Form B, which is 0.08 eV higher, is a pair of Ag atoms 2.86 Å apart, in place of one on a site of Ag. Form C, which is 0.71 eV higher, is at (0.10, 0.05, 0.12), with 4 Se at 2.52 to 2.72 Å, 3 In at 2.69 to 3.00 Å and 1 Ag at 2.74 Å.", "As the potential relaxes it, form C has equivalent places 0.7 Å apart, which the search counts as one. No saddle was sought for the step between them, so if the path needs that step, the barrier may be higher.", "The barrier isn't corrected for the strain between the defect and its periodic copies, which is often worth 0.1 eV. The potential's correction, from a cell of 256 atoms (19.5 Å), wasn't applied, since its energies shift there against each other by up to 0.80 eV, which is more than strain would explain, so the cell's size may matter more than usual. With the larger cell's energies, the potential's own barrier would go from 1.21 to 1.02 eV. No elastic band was run there, and its forms and saddles were only relaxed again, so one of them may have turned into another.", "On the potential's interstitial and saddle, r²SCAN found forces of 0.06 eV/Å (rms). Relaxing them in r²SCAN moved atoms by up to 0.13 Å. That took 1 step for the interstitial and 1 step for the saddle.", "Of 15 candidate hops, the potential has a finished band for 14. The search dropped 1 of the 15 beforehand, for lying over about 5 eV halfway or for sliding to another resting place. With no correction for the cell's size, it has the limiting hop's top at 1.21 eV. The lowest hops that this calculation left to the potential are one from form A to form B, in which 2 atoms move together, by 1.43 and 1.08 Å, with its top at 0.09 eV; one from form B to form B, in which 3 atoms move together, by 2.91, 1.44 and 1.43 Å, at 0.18 eV; one from form B to form B, in which 3 atoms move together, by 2.19, 1.44 and 1.43 Å, at 0.18 eV.", "The easiest path, which crosses the crystal in the ab plane, takes 0.06 eV with a size correction, by a calculation that rests partly on structures which only the potential relaxed.", "In the supercell the potential has 0.09 eV for the saddle that limits its own easiest path, and on the same structures, with no atom moved, a second potential, PET-OMat, has 0.13 eV.", "The remaining notes are on the crystal's structure and ground state.", "The crystal lies 66 meV per atom above another structure of this formula, a measured one (COD 1509409) in space group I-42d."]}, "run_times": {"this_property": ["The learned potential PET-MAD, relaxations and nudged elastic bands for an interstitial's hops, then single points of the smaller cell in PET-OMat (65 atoms, at least 14 paths, minima and saddles relaxed again with 257 atoms): 12 min on 16 vCPUs (AMD EPYC).", "The learned potential PET-MAD, finite-difference Hessian to precondition DFT's steps, 5 runs (65 atoms): 58 to 78 s each on 4 vCPUs, summing to 5.7 min.", "r²SCAN single point, 10 runs (65 atoms, 54 k-points): 79 s to 4.2 min each on 16 vCPUs (AMD EPYC), summing to 25 min.", "Together these used 10 vCPU-hours."]}}